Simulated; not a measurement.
{"formula": "BaPr2ZnO5", "space_group": "I4/mcm", "property": "lattice thermal conductivity", "of": {"temperature_K": 300}, "method": {"name": "the phonons' Boltzmann equation with three-phonon, four-phonon and isotope scattering, and wave-like tunnelling between branches, on forces from r²SCAN", "program": "Our DFT code, phono3py 4.13 and FourPhonon 1.3, with our own scripts for the force constants", "known_error": "In our test of r²SCAN near 300 K on 44 crystals that are bonded in three dimensions, it lay typically 13% above single crystals' measured values and 50% above polycrystals', and one in ten was off by a factor of 2."}, "notes": ["The crystal is taken as perfectly ordered, and any mixing of its elements on one kind of site, as in a solid solution, would usually lower the conductivity, and greatly if their masses differ widely.", "The conductivity is a mean over directions, for the perfect lattice as it is at 0 K, whether or not that survives to this temperature.", "The force constants were fitted to the forces in 66 randomly displaced supercells, with Born charges found by perturbation theory in our DFT code with r²SCAN.", "The strongest bonds set the cubic forces' share, which says little of a loosely held atom.", "The carriers' medians are weighted by the heat that each mode carries, and that of the free path needn't be the product of the other two. These medians follow whichever modes still carry the heat, so more scattering can raise them.", "Branches are counted from the lowest at each wavevector.", "The phonons' mesh has 490 wavevectors, and a listed mode's share of the heat is that of all its equivalent wavevectors together. The modes nearest Γ also stand for the longer waves that the mesh misses, so their shares, and those of the lowest frequencies, depend on the mesh.", "Tunnelling between branches is in the conductivity, and is left out of the shares of the heat and of the medians.", "The 4f levels of Pr, which scatter phonons and hold heat in a real crystal, are left out.", "Wavevectors q are in the reciprocal axes of the conventional cell.", "Our tests of these vibrations against measurement had no crystal with a partly filled 4f shell in the core.", "The remaining notes are on the crystal's structure and ground state.", "Pr is calculated as trivalent, with its 4f electrons held in the core, so their moment and levels are left out. Its PAW file is pslibrary's, regenerated with an added f projector that was set by agreement with VASP.", "Pr's filled 4f level can really lie above the anions' bands, and narrow the gap greatly.", "The gap in r²SCAN is usually too narrow, unless a real 4f level lies inside it."], "structure": {"cell": {"a": 6.831, "c": 11.589}, "sites": [["Ba", "4a", 0, 0, 0.25], ["Pr", "8h", 0.1724, 0.6724, 0], ["Zn", "4b", 0, 0.5, 0.25], ["O", "4c", 0, 0, 0], ["O", "16l", 0.144, 0.644, 0.3677]], "relaxed_in": "r²SCAN", "starting_structure": "a calculated one from the Open Quantum Materials Database"}, "values": {"conductivity_W_per_m_K": 3.0, "conductivity_by_axis_W_per_m_K": {"a": 2.9, "b": 2.9, "c": 3.1}, "isotopically_pure_conductivity_W_per_m_K": 3.0, "conductivity_in_100_nm_grains_W_per_m_K": 2.4, "frequency_below_which_heat_is_carried_in_100_nm_grains_cm-1": {"50%": 73, "90%": 243}, "percent_of_heat_by_the_lowest_three_branches_in_100_nm_grains": 51, "lattice_thermal_diffusivity_mm2_per_s": 1.3, "isochoric_heat_capacity_MJ_per_m3_K": 2.37, "heat_carriers": {"median_free_path_nm": 17, "median_speed_km_per_s": 2.6, "median_lifetime_ps": 6.4, "percent_of_heat_capacity_that_carries_half_the_heat": 0.96}, "frequency_below_which_heat_is_carried_cm-1": {"50%": 55, "90%": 208}, "percent_of_heat_by_frequency_cm-1": {"0 to 50": 45, "50 to 100": 23, "100 to 150": 14, "150 to 200": 7, "200 to 250": 4, "250 to 300": 2, "over 300": 5}, "percent_of_heat_by_branch": {"1": 20, "2": 23, "3": 19, "4": 1, "5": 1, "6": 1, "7 to 54": 34}, "modes_that_carry_the_most_heat": [{"branch": 1, "at": "q = (1/7, 0, 1/5)", "equivalent_wavevectors": 8, "frequency_cm-1": 28, "speed_km_per_s": 3.0, "lifetime_ps": 36, "percent_of_heat": 4.8}, {"branch": 3, "at": "q = (0, 0, 1/5)", "equivalent_wavevectors": 2, "frequency_cm-1": 33, "speed_km_per_s": 5.6, "lifetime_ps": 41, "percent_of_heat": 4.8}, {"branch": 3, "at": "q = (1/7, 0, 0)", "equivalent_wavevectors": 4, "frequency_cm-1": 38, "speed_km_per_s": 5.2, "lifetime_ps": 18, "percent_of_heat": 4.7}, {"branch": 2, "at": "q = (1/7, 0, 0)", "equivalent_wavevectors": 4, "frequency_cm-1": 22, "speed_km_per_s": 3.1, "lifetime_ps": 40, "percent_of_heat": 3.8}, {"branch": 3, "at": "q = (1/7, 0, 1/5)", "equivalent_wavevectors": 8, "frequency_cm-1": 48, "speed_km_per_s": 4.9, "lifetime_ps": 9.2, "percent_of_heat": 3.4}, {"branch": 2, "at": "q = (1/7, 0, 1/5)", "equivalent_wavevectors": 8, "frequency_cm-1": 28, "speed_km_per_s": 3.0, "lifetime_ps": 21, "percent_of_heat": 3.0}, {"branch": 2, "at": "q = (1/7, 1/7, 1/5)", "equivalent_wavevectors": 8, "frequency_cm-1": 35, "speed_km_per_s": 2.8, "lifetime_ps": 18, "percent_of_heat": 1.9}, {"branch": 1, "at": "q = (1/7, 0, 0)", "equivalent_wavevectors": 4, "frequency_cm-1": 21, "speed_km_per_s": 2.9, "lifetime_ps": 22, "percent_of_heat": 1.9}], "heat_capacity_weighted_anharmonic_linewidth_percent_of_frequency": 3.3, "cubic_forces_at_classical_thermal_displacements_percent_of_harmonic": 16, "four_phonon_percent_of_heat_carrying_phonons_scattering": 10, "tunnelling_percent_of_conductivity": 16}, "ground_state": {"method": "r²SCAN", "program": "our DFT code", "energy_above_hull_meV_per_atom": 0, "magnetic_order_without_4f_moments": "none"}, "notes_on_the_results": {"notes": ["The conductivity would be 10% higher without four-phonon scattering, and unchanged in the relaxation-time approximation.", "Our own correction for the longest sound waves, which phono3py's mesh samples poorly, gives 11% of the conductivity.", "The grains' walls are taken to scatter every phonon. The conductivity in grains includes 0.49 W/(m K) of tunnelling, which was calculated again with the walls' scattering added to the modes' widths.", "Tunnelling isn't calculated again for the mean values without four-phonon scattering and with one isotope of each element, but is held at 0.49 W/(m K).", "By the fitted force constants, the lowest optical mode at Γ is 72 cm⁻¹, with 77% of its kinetic energy on Ba and 21% on Pr; and the lowest mode of the waves that double the cell, at q = (1/2, 0, 1/2), is 65 cm⁻¹, with 57% of its kinetic energy on Ba and 32% on Pr. A mode can be low because its atoms are heavy, so these shares needn't show which atom is held most loosely.", "A separate calculation of its harmonic spectrum, by frozen waves, found no imaginary mode at its own wavevectors."]}, "run_times": {"this_property": ["Drawing of randomly displaced supercells: 2 s on 4 vCPUs (Intel Xeon).", "Our DFT code, r²SCAN single point, 48 runs: from 8 s (90 atoms, 2 k-points) to 30 s (90 atoms, 9 k-points) on 16 vCPUs, summing to 11 min.", "Our DFT code, r²SCAN single point, 22 runs: from 16 s to 22 s (both of those: 54 atoms, 4 k-points) on 4 vCPUs (AMD EPYC), summing to 7.3 min.", "Our DFT code, r²SCAN DFPT permittivity and Born charges with their ground state (18 atoms, 32 k-points, 64-point k-mesh for the field's response in a reduced basis): 2.3 min on 16 vCPUs (AMD EPYC).", "phono3py and FourPhonon, phonon Boltzmann transport with three-phonon scattering and randomly sampled four-phonon processes, after a fit of force constants to given forces (18 atoms, 490 three-phonon q-points): 4.8 min on 16 vCPUs (AMD EPYC).", "Together these used 5.4 vCPU-hours."]}}